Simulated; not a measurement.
{"formula": "Ti2Sn", "space_group": "P6_3/mmc", "property": "lattice thermal conductivity", "of": {"temperature_K": 300}, "method": {"name": "the phonons' Boltzmann equation with three-phonon, four-phonon and isotope scattering but none by electrons, and wave-like tunnelling between branches, on forces from r²SCAN", "program": "The DFT code, phono3py 4.13 and FourPhonon 1.3, with our own scripts for the force constants", "known_error": "In our test on six metals, against the lattice's part in published calculations that have the electrons' scattering, three came within 15% and three were about 2 to 4 times too high, and four carbides and nitrides that we checked for their high values were 4 to 9 times too high."}, "notes": ["The conductivity is a mean over directions, for the perfect lattice as it is at 0 K, whether or not that survives to this temperature.", "The force constants were fitted to the forces in 92 randomly displaced supercells, without the long-range forces of Born charges, which need a gap.", "In r²SCAN the crystal has no gap, or one of under 0.1 eV. Heat that electrons carry, which is most of a good metal's, is left out, and so is their scattering of phonons. In our test, InAs, InSb and black phosphorus, whose calculated gaps are under 0.1 eV, came within 13% of their measured conductivities. Cu, TiC and θ-TaN came within 15% of the lattice's part in published calculations that have that scattering, but W was 4 times as high. Al was about 2 to 3.5 times as high as published even without it.", "The strongest bonds set the cubic forces' share, which says little of a loosely held atom.", "The carriers' medians are weighted by the heat that each mode carries, and that of the free path needn't be the product of the other two. These medians follow whichever modes still carry the heat, so more scattering can raise them.", "The carriers' speed along a direction is only its part that way, and the figures that name no direction are of the mean.", "Branches are counted from the lowest at each wavevector.", "The phonons' mesh has 1,859 wavevectors, and a listed mode's share of the heat is that of all its equivalent wavevectors together. The modes nearest Γ also stand for the longer waves that the mesh misses, so their shares, and those of the lowest frequencies, depend on the mesh.", "Tunnelling between branches is in the conductivity, and is left out of the shares of the heat and of the medians. Tunnelling isn't calculated again for any figure in grains, with one isotope or without four-phonon scattering.", "The grains' walls are taken to scatter every phonon.", "The heat capacity and the diffusivity too are the vibrations' alone.", "The supercells' electrons are smeared by 0.2 eV, which weakens any anomaly that comes from the Fermi surface.", "Wavevectors q are in the reciprocal axes of the conventional cell.", "The values leave out spin–orbit coupling.", "The remaining notes are on the crystal's structure and ground state.", "A real form can lie above another if it is made at high pressure or temperature. DFT can also misrank two forms, as r²SCAN puts rutile above anatase, and hcp Co above bcc."], "caution": "The crystal's structure or ground state is in some doubt; see the notes after the results.", "values": {"conductivity_W_per_m_K": 13, "conductivity_by_axis_W_per_m_K": {"a": 8.2, "b": 8.2, "c": 21}, "isotopically_pure_conductivity_W_per_m_K": 13, "conductivity_in_100_nm_grains_W_per_m_K": 8.5, "lattice_thermal_diffusivity_mm2_per_s": 5.9, "isochoric_heat_capacity_MJ_per_m3_K": 2.12, "heat_carriers": {"median_free_path_nm": 30, "median_speed_km_per_s": 3.0, "median_lifetime_ps": 9.6, "percent_of_heat_capacity_that_carries_half_the_heat": 3.8}, "heat_carriers_along_the_best_direction": {"median_speed_km_per_s": 2.8, "median_lifetime_ps": 6.2, "percent_of_heat_capacity_that_carries_half_the_heat": 4.7}, "heat_carriers_along_the_worst_direction": {"median_speed_km_per_s": 2.1, "median_lifetime_ps": 18, "percent_of_heat_capacity_that_carries_half_the_heat": 0.71}, "frequency_below_which_heat_is_carried_cm-1": {"50%": 83, "90%": 218}, "percent_of_heat_by_frequency_cm-1": {"0 to 25": 4, "25 to 50": 20, "50 to 75": 20, "75 to 100": 13, "100 to 125": 12, "125 to 150": 12, "150 to 175": 0, "175 to 200": 4, "200 to 225": 6, "225 to 250": 6, "over 250": 2}, "percent_of_heat_by_branch": {"1": 15, "2": 19, "3": 26, "4": 7, "5": 10, "6": 5, "7 to 18": 18}, "modes_that_carry_the_most_heat": [{"branch": 3, "at": "q = (1/13, 0, 0)", "equivalent_wavevectors": 6, "frequency_cm-1": 36, "speed_km_per_s": 5.6, "lifetime_ps": 78, "percent_of_heat": 4.5}, {"branch": 3, "at": "q = (1/13, 0, 1/11)", "equivalent_wavevectors": 12, "frequency_cm-1": 44, "speed_km_per_s": 5.2, "lifetime_ps": 54, "percent_of_heat": 4.5}, {"branch": 3, "at": "q = (1/13, 1/13, 1/11)", "equivalent_wavevectors": 12, "frequency_cm-1": 65, "speed_km_per_s": 5.0, "lifetime_ps": 28, "percent_of_heat": 1.7}, {"branch": 2, "at": "q = (1/13, 0, 0)", "equivalent_wavevectors": 6, "frequency_cm-1": 18, "speed_km_per_s": 2.8, "lifetime_ps": 100, "percent_of_heat": 1.5}, {"branch": 2, "at": "q = (1/13, 0, 1/11)", "equivalent_wavevectors": 12, "frequency_cm-1": 31, "speed_km_per_s": 3.8, "lifetime_ps": 31, "percent_of_heat": 1.5}, {"branch": 1, "at": "q = (1/13, 0, 1/11)", "equivalent_wavevectors": 12, "frequency_cm-1": 24, "speed_km_per_s": 2.8, "lifetime_ps": 55, "percent_of_heat": 1.3}, {"branch": 3, "at": "q = (1/13, 0, 2/11)", "equivalent_wavevectors": 12, "frequency_cm-1": 70, "speed_km_per_s": 5.5, "lifetime_ps": 19, "percent_of_heat": 1.3}, {"branch": 2, "at": "q = (2/13, 1/13, 1/11)", "equivalent_wavevectors": 24, "frequency_cm-1": 53, "speed_km_per_s": 3.3, "lifetime_ps": 23, "percent_of_heat": 1.1}], "heat_capacity_weighted_anharmonic_linewidth_percent_of_frequency": 0.82, "cubic_forces_at_classical_thermal_displacements_percent_of_harmonic": 14, "four_phonon_percent_of_heat_carrying_phonons_scattering": 7, "tunnelling_percent_of_conductivity": 1}, "structure": {"cell": {"a": 4.734, "c": 5.626}, "sites": [["Ti", "2a", 0, 0, 0], ["Ti", "2c", "1/3", "2/3", 0.25], ["Sn", "2d", "1/3", "2/3", 0.75]], "relaxed_in": "r²SCAN", "starting_structure": "a measured one from the Crystallography Open Database"}, "ground_state": {"method": "r²SCAN", "program": "dft", "energy_above_hull_meV_per_atom": 14, "magnetic_order": "none"}, "notes_on_the_results": {"notes": ["The conductivity would be 9% higher without four-phonon scattering, and 6% lower in the relaxation-time approximation.", "Our own correction for the longest sound waves, which phono3py's mesh samples poorly, gives 7% of the conductivity.", "A separate calculation of its harmonic spectrum, by frozen waves, found no imaginary mode at its own wavevectors.", "The remaining notes are on the crystal's structure and ground state.", "The crystal lies 14 meV per atom above another structure of this formula, one from Alexandria in space group Pnma."]}, "run_times": {"this_property": ["Drawing of randomly displaced supercells: 1 s on 4 vCPUs (AMD EPYC).", "r²SCAN single point, 96 runs: from 11 s (18 atoms, 4×4×4 k-mesh) to 4.3 min (30 atoms, 60 k-points) on 16 vCPUs, summing to 87 min.", "phono3py and FourPhonon, phonon Boltzmann transport with three-phonon scattering and randomly sampled four-phonon processes, after a fit of force constants to given forces (6 atoms, 1,859 three-phonon q-points): 2.6 min on 16 vCPUs (Intel Xeon).", "Together these used 24 vCPU-hours."]}}